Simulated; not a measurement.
{"formula": "SrGa2Sn4", "space_group": "Cmmm", "property": "Bader charges", "method": {"name": "r²SCAN, with Bader's analysis of the density", "program": "our DFT code", "known_error": "In our tests on over 100 crystals, our DFT code's and VASP's mean charges of an element differed by 0.01 e in the median, and by about 0.3 e at most, in perchlorates, where our DFT code's match a calculation with all the electrons."}, "notes": ["A Bader charge is not an oxidation state: in a salt it's usually smaller, and in an alloy it also counts how the atoms share the space.", "Our own script averages the atoms' charges, and gives any maximum of the density on a bond between two like atoms of a non-metal or metalloid to those atoms.", "Electrons between the atoms, as in an electride, count as an atom's unless the density has a maximum there.", "The values leave out spin–orbit coupling.", "The remaining notes are on the crystal's structure and ground state.", "r²SCAN puts grey tin, the reference for Sn, about 0.1 eV per atom too far below white tin, the metal (against the real difference in Mehl et al., arXiv:2010.07168). So a metal's formation energy can be about 0.1 eV too high for each Sn atom, as our fit to measured intermetallics also finds, with a wide scatter. That changes its energy above the hull only where elemental Sn is a competing phase."], "structure": {"cell": {"a": 4.458, "b": 19.333, "c": 4.461}, "sites": [["Sr", "2a", 0, 0, 0], ["Ga", "4j", 0, 0.4345, 0.5], ["Sn", "4i", 0, 0.3391, 0], ["Sn", "4j", 0, 0.1629, 0.5]], "relaxed_in": "r²SCAN", "starting_structure": "a calculated one from the Alexandria database"}, "values": {"mean_charges_e": {"Sr": 1.37, "Ga": -0.59, "Sn": -0.05}, "mean_basin_volumes_Å3": {"Sr": 20.6, "Ga": 24.9, "Sn": 30.5}}, "ground_state": {"method": "r²SCAN", "program": "our DFT code", "energy_above_hull_meV_per_atom": 161, "magnetic_order": "none"}, "run_times": {"this_property": ["Our DFT code, r²SCAN single point with Bader charges (7 atoms, 560 k-points): 53 s on 4 vCPUs (Intel Xeon)."]}}